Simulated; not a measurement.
{"material": "amorphous Ta₀.₇Al₀.₃O₂.₂ on GaN", "family": "amorphous insulators on GaN and silicon carbide", "design": {"channel": "GaN", "host": "Ta", "guest": "Al", "share": 0.3, "nitrogen": 0}, "what": "one periodic stack of amorphous Ta₀.₇Al₀.₃O₂.₂ and GaN(0001), with two interfaces", "formula": "Al10Ga120Ta24H18N120O84", "method": "Quenched from the melt with the learned potential PET-MAD, and partly relaxed in r²SCAN with the channel's inner planes held. The barriers use this stack's line-up, HSE06 edges for the channel, and dielectric-dependent PBE0 edges for the vibrating glass. The channel is two mirrored halves, whose backs are capped with hydrogen and face each other across a gap.", "check_against_measurements": {"summary": "Barriers for holes were compared with 18 photoemission values from three groups, mostly of simple oxides on GaN. A change of insulator within one group's values was 0.63 eV off, against 1.03 eV for predicting no change, but among the metal oxides alone it was hardly better than predicting no change. Barriers for electrons failed the same check (1.6 eV off, no better than no change), and oxynitrides, the interface's own dipole and the other properties are unchecked.", "properties": {"barrier for holes": {"bar": "missed, with an error in a change of 0.63 eV, where 0.5 was allowed and predicting no change gives 1.03", "least_change_taken_as_resolved": "0.65 eV"}}, "failed": {"barrier for electrons": "an error in a change of 1.63 eV, against a bar of 0.50 and 1.60 for predicting no change"}}, "known_limit": "Against 12 measured cases on GaN and SiC, ten of this method's conduction edges were within about 0.8 eV, as often high as low. MgO's was about 3 eV too low, and that of an oxide of Al and Ti 1.5 eV too high. So a change in the barrier for electrons between insulators was no better than predicting none.", "caveats": ["By our own rule, a cell is partly crystallised if its cations' strongest Bragg peak is over half a perfect crystal's. Glassy ones have 0.15 to 0.4 of it, and some lie between.", "The hybrid's gaps of these glasses can miss those of real films by about 2 eV either way. Silica's is 9.9 eV against a measured 8.9 (Afanas'ev and Stesmans, 2000), and MgO's barriers on GaN are 2.3 eV for holes and 0.1 for electrons, against a measured 1.2 and 2.8 (Supardan and colleagues, 2019)."], "against_photoemission": "This very pair wasn't compared. In the check's Ta₂O₅ on GaN, the insulator's conduction edge over the channel's valence edge is 0.78 eV above one group's measured value, and the barrier for holes is 0.44 eV above one group's measured value. This design may miss by another amount.", "quench_ps": 13.8, "partly_crystallised": false, "strongest_bragg_peak_of_the_cations": 0.29, "barriers_ev": {"electrons": 1.432, "holes": 1.495}, "r2scan_gap_at_one_k_point_ev": 2.236, "largest_force_left_ev_angstrom": 0.142, "structure_from_learned_potential": {"lattice_angstrom": [[9.567, 5.524, 0.0], [-9.567, 5.524, 0.0], [0.0, 0.0, 46.87]], "sites_fractional": [["Ga", 0.0011, 0.5005, 0.5981], ["Ga", 0.1673, 0.8313, 0.5986], ["Ga", 0.0018, 0.9997, 0.6], ["Ga", 0.1623, 0.3272, 0.5974], ["Ga", 0.3351, 0.6695, 0.5965], ["Ga", 0.3368, 0.1691, 0.6009], ["Ga", 0.4983, 0.5018, 0.5999], ["Ga", 0.6663, 0.8349, 0.5975], ["Ga", 0.4965, 0.9988, 0.5939], ["Ga", 0.669, 0.3341, 0.5996], ["Ga", 0.8375, 0.6736, 0.6009], ["Ga", 0.8342, 0.1699, 0.5992], ["N", 0.1655, 0.6652, 0.5842], ["N", 0.3286, 0.0009, 0.5843], ["N", 0.1698, 0.1638, 0.585], ["N", 0.3293, 0.4989, 0.5847], ["N", 0.5004, 0.8334, 0.5825], ["N", 0.5032, 0.3353, 0.5861], ["N", 0.6676, 0.6674, 0.586], ["N", 0.8355, 0.0031, 0.5858], ["N", 0.6685, 0.1681, 0.5845], ["N", 0.8335, 0.5027, 0.5865], ["N", 0.003, 0.836, 0.585], ["N", 0.9994, 0.3342, 0.5843], ["Ga", 0.1664, 0.6666, 0.5429], ["Ga", 0.3312, 0.0003, 0.543], ["Ga", 0.1674, 0.1655, 0.5436], ["Ga", 0.3329, 0.4997, 0.5433], ["Ga", 0.5001, 0.8328, 0.5419], ["Ga", 0.5002, 0.3333, 0.5441], ["Ga", 0.6669, 0.6662, 0.544], ["Ga", 0.8342, 0.0008, 0.5437], ["Ga", 0.6681, 0.1679, 0.543], ["Ga", 0.8331, 0.5008, 0.544], ["Ga", 0.0003, 0.8338, 0.5437], ["Ga", 0.0002, 0.3336, 0.543], ["N", 0.0, 0.5, 0.5296], ["N", 0.1667, 0.8333, 0.5296], ["N", 0.0, 0.0, 0.5296], ["N", 0.1667, 0.3333, 0.5296], ["N", 0.3333, 0.6667, 0.5296], ["N", 0.3333, 0.1667, 0.5296], ["N", 0.5, 0.5, 0.5296], ["N", 0.6667, 0.8333, 0.5296], ["N", 0.5, 0.0, 0.5296], ["N", 0.6667, 0.3333, 0.5296], ["N", 0.8333, 0.6667, 0.5296], ["N", 0.8333, 0.1667, 0.5296], ["Ga", 0.0, 0.5, 0.4878], ["Ga", 0.1667, 0.8333, 0.4878], ["Ga", 0.0, 0.0, 0.4878], ["Ga", 0.1667, 0.3333, 0.4878], ["Ga", 0.3333, 0.6667, 0.4878], ["Ga", 0.3333, 0.1667, 0.4878], ["Ga", 0.5, 0.5, 0.4878], ["Ga", 0.6667, 0.8333, 0.4878], ["Ga", 0.5, 0.0, 0.4878], ["Ga", 0.6667, 0.3333, 0.4878], ["Ga", 0.8333, 0.6667, 0.4878], ["Ga", 0.8333, 0.1667, 0.4878], ["N", 0.1667, 0.6667, 0.4741], ["N", 0.3333, 1.0, 0.4741], ["N", 0.1667, 0.1667, 0.4741], ["N", 0.3333, 0.5, 0.4741], ["N", 0.5, 0.8333, 0.4741], ["N", 0.5, 0.3333, 0.4741], ["N", 0.6667, 0.6667, 0.4741], ["N", 0.8333, 1.0, 0.4741], ["N", 0.6667, 0.1667, 0.4741], ["N", 0.8333, 0.5, 0.4741], ["N", 0.0, 0.8333, 0.4741], ["N", 1.0, 0.3333, 0.4741], ["Ga", 0.1667, 0.6667, 0.4324], ["Ga", 0.3333, 1.0, 0.4324], ["Ga", 0.1667, 0.1667, 0.4324], ["Ga", 0.3333, 0.5, 0.4324], ["Ga", 0.5, 0.8333, 0.4324], ["Ga", 0.5, 0.3333, 0.4324], ["Ga", 0.6667, 0.6667, 0.4324], ["Ga", 0.8333, 1.0, 0.4324], ["Ga", 0.6667, 0.1667, 0.4324], ["Ga", 0.8333, 0.5, 0.4324], ["Ga", 0.0, 0.8333, 0.4324], ["Ga", 1.0, 0.3333, 0.4324], ["N", 0.0, 0.5, 0.4187], ["N", 0.1667, 0.8333, 0.4187], ["N", 0.0, 0.0, 0.4187], ["N", 0.1667, 0.3333, 0.4187], ["N", 0.3333, 0.6667, 0.4187], ["N", 0.3333, 0.1667, 0.4187], ["N", 0.5, 0.5, 0.4187], ["N", 0.6667, 0.8333, 0.4187], ["N", 0.5, 0.0, 0.4187], ["N", 0.6667, 0.3333, 0.4187], ["N", 0.8333, 0.6667, 0.4187], ["N", 0.8333, 0.1667, 0.4187], ["Ga", 0.0, 0.5, 0.377], ["Ga", 0.1667, 0.8333, 0.377], ["Ga", 0.0, 0.0, 0.377], ["Ga", 0.1667, 0.3333, 0.377], ["Ga", 0.3333, 0.6667, 0.377], ["Ga", 0.3333, 0.1667, 0.377], ["Ga", 0.5, 0.5, 0.377], ["Ga", 0.6667, 0.8333, 0.377], ["Ga", 0.5, 0.0, 0.377], ["Ga", 0.6667, 0.3333, 0.377], ["Ga", 0.8333, 0.6667, 0.377], ["Ga", 0.8333, 0.1667, 0.377], ["N", 0.1667, 0.6667, 0.3633], ["N", 0.3333, 1.0, 0.3633], ["N", 0.1667, 0.1667, 0.3633], ["N", 0.3333, 0.5, 0.3633], ["N", 0.5, 0.8333, 0.3633], ["N", 0.5, 0.3333, 0.3633], ["N", 0.6667, 0.6667, 0.3633], ["N", 0.8333, 1.0, 0.3633], ["N", 0.6667, 0.1667, 0.3633], ["N", 0.8333, 0.5, 0.3633], ["N", 0.0, 0.8333, 0.3633], ["N", 1.0, 0.3333, 0.3633], ["H", 0.3333, 1.0, 0.3416], ["H", 0.1667, 0.1667, 0.3416], ["H", 0.3333, 0.5, 0.3416], ["H", 0.5, 0.8333, 0.3416], ["H", 0.6667, 0.6667, 0.3416], ["H", 0.6667, 0.1667, 0.3416], ["H", 0.8333, 0.5, 0.3416], ["H", 0.0, 0.8333, 0.3416], ["H", 1.0, 0.3333, 0.3416], ["Ga", 0.9988, 0.5048, 0.9977], ["Ga", 0.1669, 0.8377, 0.9995], ["Ga", 0.0035, 0.0049, 0.0004], ["Ga", 0.167, 0.3341, 0.0058], ["Ga", 0.3337, 0.6782, 0.9978], ["Ga", 0.3354, 0.1676, 0.001], ["Ga", 0.5009, 0.5004, 0.0008], ["Ga", 0.6692, 0.8312, 0.0003], ["Ga", 0.4999, 0.003, 0.0016], ["Ga", 0.6715, 0.3301, 0.0014], ["Ga", 0.828, 0.6592, 0.9979], ["Ga", 0.8264, 0.1592, 0.0003], ["N", 0.1646, 0.6684, 0.0132], ["N", 0.3331, 0.0022, 0.0151], ["N", 0.1676, 0.1683, 0.0153], ["N", 0.3318, 0.5058, 0.0124], ["N", 0.5045, 0.8356, 0.0133], ["N", 0.5041, 0.3346, 0.0135], ["N", 0.6675, 0.6658, 0.0143], ["N", 0.835, 0.9981, 0.0143], ["N", 0.6675, 0.1642, 0.0158], ["N", 0.8349, 0.5003, 0.0143], ["N", 0.9949, 0.8319, 0.0119], ["N", 0.9967, 0.3326, 0.0113], ["Ga", 0.1663, 0.6669, 0.0547], ["Ga", 0.3332, 1.0, 0.0559], ["Ga", 0.1666, 0.1654, 0.0566], ["Ga", 0.3347, 0.5029, 0.0554], ["Ga", 0.501, 0.8337, 0.0551], ["Ga", 0.5011, 0.3335, 0.0553], ["Ga", 0.6681, 0.6672, 0.0553], ["Ga", 0.8334, 0.9994, 0.0555], ["Ga", 0.6665, 0.1662, 0.0563], ["Ga", 0.8339, 0.5008, 0.0552], ["Ga", 0.9988, 0.8322, 0.0544], ["Ga", 0.9977, 0.3336, 0.0551], ["N", 0.0, 0.5, 0.0691], ["N", 0.1667, 0.8333, 0.0691], ["N", 0.0, 0.0, 0.0691], ["N", 0.1667, 0.3333, 0.0691], ["N", 0.3333, 0.6667, 0.0691], ["N", 0.3333, 0.1667, 0.0691], ["N", 0.5, 0.5, 0.0691], ["N", 0.6667, 0.8333, 0.0691], ["N", 0.5, 0.0, 0.0691], ["N", 0.6667, 0.3333, 0.0691], ["N", 0.8333, 0.6667, 0.0691], ["N", 0.8333, 0.1667, 0.0691], ["Ga", 0.0, 0.5, 0.1108], ["Ga", 0.1667, 0.8333, 0.1108], ["Ga", 0.0, 0.0, 0.1108], ["Ga", 0.1667, 0.3333, 0.1108], ["Ga", 0.3333, 0.6667, 0.1108], ["Ga", 0.3333, 0.1667, 0.1108], ["Ga", 0.5, 0.5, 0.1108], ["Ga", 0.6667, 0.8333, 0.1108], ["Ga", 0.5, 0.0, 0.1108], ["Ga", 0.6667, 0.3333, 0.1108], ["Ga", 0.8333, 0.6667, 0.1108], ["Ga", 0.8333, 0.1667, 0.1108], ["N", 0.1667, 0.6667, 0.1245], ["N", 0.3333, 1.0, 0.1245], ["N", 0.1667, 0.1667, 0.1245], ["N", 0.3333, 0.5, 0.1245], ["N", 0.5, 0.8333, 0.1245], ["N", 0.5, 0.3333, 0.1245], ["N", 0.6667, 0.6667, 0.1245], ["N", 0.8333, 1.0, 0.1245], ["N", 0.6667, 0.1667, 0.1245], ["N", 0.8333, 0.5, 0.1245], ["N", 0.0, 0.8333, 0.1245], ["N", 1.0, 0.3333, 0.1245], ["Ga", 0.1667, 0.6667, 0.1662], ["Ga", 0.3333, 1.0, 0.1662], ["Ga", 0.1667, 0.1667, 0.1662], ["Ga", 0.3333, 0.5, 0.1662], ["Ga", 0.5, 0.8333, 0.1662], ["Ga", 0.5, 0.3333, 0.1662], ["Ga", 0.6667, 0.6667, 0.1662], ["Ga", 0.8333, 1.0, 0.1662], ["Ga", 0.6667, 0.1667, 0.1662], ["Ga", 0.8333, 0.5, 0.1662], ["Ga", 0.0, 0.8333, 0.1662], ["Ga", 1.0, 0.3333, 0.1662], ["N", 0.0, 0.5, 0.1799], ["N", 0.1667, 0.8333, 0.1799], ["N", 0.0, 0.0, 0.1799], ["N", 0.1667, 0.3333, 0.1799], ["N", 0.3333, 0.6667, 0.1799], ["N", 0.3333, 0.1667, 0.1799], ["N", 0.5, 0.5, 0.1799], ["N", 0.6667, 0.8333, 0.1799], ["N", 0.5, 0.0, 0.1799], ["N", 0.6667, 0.3333, 0.1799], ["N", 0.8333, 0.6667, 0.1799], ["N", 0.8333, 0.1667, 0.1799], ["Ga", 0.0, 0.5, 0.2217], ["Ga", 0.1667, 0.8333, 0.2217], ["Ga", 0.0, 0.0, 0.2217], ["Ga", 0.1667, 0.3333, 0.2217], ["Ga", 0.3333, 0.6667, 0.2217], ["Ga", 0.3333, 0.1667, 0.2217], ["Ga", 0.5, 0.5, 0.2217], ["Ga", 0.6667, 0.8333, 0.2217], ["Ga", 0.5, 0.0, 0.2217], ["Ga", 0.6667, 0.3333, 0.2217], ["Ga", 0.8333, 0.6667, 0.2217], ["Ga", 0.8333, 0.1667, 0.2217], ["N", 0.1667, 0.6667, 0.2353], ["N", 0.3333, 1.0, 0.2353], ["N", 0.1667, 0.1667, 0.2353], ["N", 0.3333, 0.5, 0.2353], ["N", 0.5, 0.8333, 0.2353], ["N", 0.5, 0.3333, 0.2353], ["N", 0.6667, 0.6667, 0.2353], ["N", 0.8333, 1.0, 0.2353], ["N", 0.6667, 0.1667, 0.2353], ["N", 0.8333, 0.5, 0.2353], ["N", 0.0, 0.8333, 0.2353], ["N", 1.0, 0.3333, 0.2353], ["H", 0.3333, 1.0, 0.2571], ["H", 0.1667, 0.1667, 0.2571], ["H", 0.3333, 0.5, 0.2571], ["H", 0.5, 0.8333, 0.2571], ["H", 0.6667, 0.6667, 0.2571], ["H", 0.6667, 0.1667, 0.2571], ["H", 0.8333, 0.5, 0.2571], ["H", 0.0, 0.8333, 0.2571], ["H", 1.0, 0.3333, 0.2571], ["Ta", 0.7896, 0.452, 0.9348], ["Ta", 0.542, 0.6121, 0.7458], ["O", 0.717, 0.3078, 0.9646], ["Ta", 0.7516, 0.9056, 0.7068], ["O", 0.5057, 0.9248, 0.7903], ["O", 0.928, 0.4962, 0.9086], ["O", 0.4091, 0.932, 0.7282], ["O", 0.7741, 0.0513, 0.9129], ["O", 0.138, 0.554, 0.7118], ["O", 0.9717, 0.8546, 0.7805], ["O", 0.8585, 0.3857, 0.6922], ["O", 0.169, 0.0056, 0.6794], ["O", 0.4838, 0.4133, 0.8137], ["O", 0.0347, 0.6915, 0.6836], ["O", 0.6975, 0.0458, 0.7244], ["O", 0.5536, 0.8137, 0.6925], ["Al", 0.0905, 0.5579, 0.9263], ["O", 0.3388, 0.7142, 0.6352], ["O", 0.0135, 0.6611, 0.8025], ["O", 0.0666, 0.8723, 0.8523], ["Al", 0.2937, 0.4585, 0.9017], ["O", 0.8443, 0.9312, 0.8615], ["O", 0.4739, 0.5893, 0.9085], ["O", 0.3542, 0.1823, 0.7843], ["Ta", 0.6474, 0.108, 0.934], ["O", 0.3006, 0.3222, 0.6858], ["O", 0.8892, 0.8474, 0.6932], ["O", 0.5031, 0.5335, 0.9631], ["O", 0.4754, 0.6281, 0.7878], ["O", 0.3002, 0.0392, 0.9175], ["Ta", 0.0169, 0.323, 0.7782], ["O", 0.2319, 0.5113, 0.6696], ["Ta", 0.5484, 0.3049, 0.7748], ["O", 0.0349, 0.2493, 0.6886], ["O", 0.7008, 0.821, 0.9605], ["Al", 0.3039, 0.4166, 0.6533], ["O", 0.2718, 0.2883, 0.9097], ["O", 0.5849, 0.7054, 0.8423], ["O", 0.8666, 0.6735, 0.8766], ["O", 0.9466, 0.3982, 0.7531], ["O", 0.9259, 0.6182, 0.7398], ["Al", 0.9761, 0.146, 0.6559], ["O", 0.0239, 0.0092, 0.9111], ["O", 0.7869, 0.606, 0.9597], ["O", 0.8372, 0.15, 0.7836], ["O", 0.6547, 0.4882, 0.9163], ["O", 0.2631, 0.6933, 0.7591], ["O", 0.6845, 0.2642, 0.9138], ["Al", 0.6975, 0.8866, 0.8413], ["O", 0.2265, 0.1882, 0.8407], ["Ta", 0.9726, 0.6821, 0.842], ["O", 0.0679, 0.5924, 0.8543], ["O", 0.1414, 0.3368, 0.7456], ["O", 0.4688, 0.1788, 0.6896], ["O", 0.3382, 0.7522, 0.9624], ["Ta", 0.937, 0.8664, 0.882], ["O", 0.0171, 0.057, 0.9614], ["O", 0.9995, 0.4957, 0.6389], ["Ta", 0.9087, 0.9796, 0.7797], ["Ta", 0.3502, 0.7292, 0.7238], ["Ta", 0.8787, 0.6451, 0.7754], ["O", 0.7853, 0.0956, 0.9627], ["O", 0.5928, 0.0603, 0.6754], ["Ta", 0.1763, 0.5218, 0.8342], ["O", 0.3803, 0.1822, 0.6401], ["O", 0.7075, 0.672, 0.7741], ["O", 0.7555, 0.9026, 0.8053], ["O", 0.9972, 0.0049, 0.6396], ["O", 0.3128, 0.2105, 0.9647], ["O", 0.4982, 0.9584, 0.9152], ["O", 0.502, 0.4238, 0.7524], ["O", 0.9884, 0.5239, 0.9591], ["O", 0.999, 0.4036, 0.8124], ["O", 0.071, 0.1539, 0.7889], ["Ta", 0.2696, 0.2646, 0.8074], ["O", 0.1885, 0.7341, 0.9148], ["Ta", 0.6191, 0.6222, 0.9323], ["O", 0.3196, 0.7863, 0.6842], ["O", 0.3746, 0.5571, 0.7213], ["Ta", 0.1558, 0.6526, 0.6622], ["Al", 0.3129, 0.1696, 0.6763], ["O", 0.4758, 0.0006, 0.6328], ["Ta", 0.6073, 0.6079, 0.8125], ["O", 0.7318, 0.458, 0.7823], ["Al", 0.5256, 0.1582, 0.6538], ["Ta", 0.2148, 0.1316, 0.9312], ["Ta", 0.5626, 0.0906, 0.7156], ["Al", 0.8495, 0.3457, 0.6562], ["O", 0.792, 0.6416, 0.8235], ["O", 0.4621, 0.4972, 0.6372], ["O", 0.1507, 0.2867, 0.6361], ["Ta", 0.6581, 0.0779, 0.8039], ["O", 0.7885, 0.7992, 0.9145], ["O", 0.8701, 0.7178, 0.6384], ["O", 0.6832, 0.3047, 0.6396], ["O", 0.3074, 0.6852, 0.8181], ["O", 0.1504, 0.7945, 0.6377], ["O", 0.6633, 0.0247, 0.8411], ["Al", 0.9546, 0.4945, 0.7205], ["Ta", 0.1818, 0.3918, 0.707], ["O", 0.866, 0.9719, 0.7421], ["O", 0.4988, 0.0424, 0.9635], ["Ta", 0.8457, 0.9735, 0.9377], ["O", 0.6036, 0.209, 0.8049], ["O", 0.6747, 0.6983, 0.7191], ["Ta", 0.5, 0.8645, 0.657], ["O", 0.6297, 0.8514, 0.6352], ["O", 0.5151, 0.7793, 0.7478], ["O", 0.1909, 0.8972, 0.9627], ["O", 0.8696, 0.2088, 0.6385], ["O", 0.248, 0.4761, 0.8652], ["Al", 0.4006, 0.7425, 0.7847], ["O", 0.5931, 0.2242, 0.7451], ["Ta", 0.0032, 0.8421, 0.6659], ["O", 0.8247, 0.0201, 0.6769], ["O", 0.2148, 0.4086, 0.8038], ["O", 0.181, 0.4716, 0.9248], ["Ta", 0.3191, 0.8776, 0.937]]}, "structure_after_r2scan": {"lattice_angstrom": [[9.567, 5.524, 0.0], [-9.567, 5.524, 0.0], [0.0, 0.0, 46.87]], "sites_fractional": [["Ga", 0.9999, 0.4988, 0.598], ["Ga", 0.1664, 0.8301, 0.5984], ["Ga", 0.0011, 0.9986, 0.5999], ["Ga", 0.1617, 0.3259, 0.5974], ["Ga", 0.3337, 0.6681, 0.5963], ["Ga", 0.3359, 0.1676, 0.6006], ["Ga", 0.4968, 0.5001, 0.5999], ["Ga", 0.6649, 0.8336, 0.5975], ["Ga", 0.496, 0.9978, 0.594], ["Ga", 0.6678, 0.3328, 0.5996], ["Ga", 0.8364, 0.6723, 0.6007], ["Ga", 0.8335, 0.1684, 0.5991], ["N", 0.1641, 0.6638, 0.5841], ["N", 0.3282, 0.9996, 0.5843], ["N", 0.169, 0.1626, 0.5849], ["N", 0.3283, 0.4979, 0.5846], ["N", 0.4992, 0.8325, 0.5826], ["N", 0.5024, 0.3342, 0.586], ["N", 0.6665, 0.6663, 0.586], ["N", 0.8345, 0.0017, 0.5858], ["N", 0.6678, 0.1671, 0.5846], ["N", 0.8327, 0.5015, 0.5865], ["N", 0.0021, 0.8348, 0.5849], ["N", 0.9986, 0.3328, 0.5843], ["Ga", 0.1661, 0.6664, 0.5429], ["Ga", 0.3311, 0.0002, 0.543], ["Ga", 0.1673, 0.1653, 0.5436], ["Ga", 0.3327, 0.4995, 0.5432], ["Ga", 0.5001, 0.8328, 0.5419], ["Ga", 0.5002, 0.3333, 0.5441], ["Ga", 0.6668, 0.6661, 0.544], ["Ga", 0.8341, 0.0007, 0.5438], ["Ga", 0.668, 0.1677, 0.543], ["Ga", 0.8329, 0.5006, 0.544], ["Ga", 0.0002, 0.8339, 0.5437], ["Ga", 0.0001, 0.3335, 0.543], ["N", 0.0, 0.5, 0.5296], ["N", 0.1667, 0.8333, 0.5296], ["N", 0.0, 0.0, 0.5296], ["N", 0.1667, 0.3333, 0.5296], ["N", 0.3333, 0.6667, 0.5296], ["N", 0.3333, 0.1667, 0.5296], ["N", 0.5, 0.5, 0.5296], ["N", 0.6667, 0.8333, 0.5296], ["N", 0.5, 0.0, 0.5296], ["N", 0.6667, 0.3333, 0.5296], ["N", 0.8333, 0.6667, 0.5296], ["N", 0.8333, 0.1667, 0.5296], ["Ga", 0.0, 0.5, 0.4878], ["Ga", 0.1667, 0.8333, 0.4878], ["Ga", 0.0, 0.0, 0.4878], ["Ga", 0.1667, 0.3333, 0.4878], ["Ga", 0.3333, 0.6667, 0.4878], ["Ga", 0.3333, 0.1667, 0.4878], ["Ga", 0.5, 0.5, 0.4878], ["Ga", 0.6667, 0.8333, 0.4878], ["Ga", 0.5, 0.0, 0.4878], ["Ga", 0.6667, 0.3333, 0.4878], ["Ga", 0.8333, 0.6667, 0.4878], ["Ga", 0.8333, 0.1667, 0.4878], ["N", 0.1667, 0.6667, 0.4741], ["N", 0.3333, 1.0, 0.4741], ["N", 0.1667, 0.1667, 0.4741], ["N", 0.3333, 0.5, 0.4741], ["N", 0.5, 0.8333, 0.4741], ["N", 0.5, 0.3333, 0.4741], ["N", 0.6667, 0.6667, 0.4741], ["N", 0.8333, 1.0, 0.4741], ["N", 0.6667, 0.1667, 0.4741], ["N", 0.8333, 0.5, 0.4741], ["N", 0.0, 0.8333, 0.4741], ["N", 1.0, 0.3333, 0.4741], ["Ga", 0.1667, 0.6667, 0.4324], ["Ga", 0.3333, 1.0, 0.4324], ["Ga", 0.1667, 0.1667, 0.4324], ["Ga", 0.3333, 0.5, 0.4324], ["Ga", 0.5, 0.8333, 0.4324], ["Ga", 0.5, 0.3333, 0.4324], ["Ga", 0.6667, 0.6667, 0.4324], ["Ga", 0.8333, 1.0, 0.4324], ["Ga", 0.6667, 0.1667, 0.4324], ["Ga", 0.8333, 0.5, 0.4324], ["Ga", 0.0, 0.8333, 0.4324], ["Ga", 1.0, 0.3333, 0.4324], ["N", 0.0, 0.5, 0.4187], ["N", 0.1667, 0.8333, 0.4187], ["N", 0.0, 0.0, 0.4187], ["N", 0.1667, 0.3333, 0.4187], ["N", 0.3333, 0.6667, 0.4187], ["N", 0.3333, 0.1667, 0.4187], ["N", 0.5, 0.5, 0.4187], ["N", 0.6667, 0.8333, 0.4187], ["N", 0.5, 0.0, 0.4187], ["N", 0.6667, 0.3333, 0.4187], ["N", 0.8333, 0.6667, 0.4187], ["N", 0.8333, 0.1667, 0.4187], ["Ga", 0.0, 0.5, 0.377], ["Ga", 0.1667, 0.8333, 0.377], ["Ga", 0.0, 0.0, 0.377], ["Ga", 0.1667, 0.3333, 0.377], ["Ga", 0.3333, 0.6667, 0.377], ["Ga", 0.3333, 0.1667, 0.377], ["Ga", 0.5, 0.5, 0.377], ["Ga", 0.6667, 0.8333, 0.377], ["Ga", 0.5, 0.0, 0.377], ["Ga", 0.6667, 0.3333, 0.377], ["Ga", 0.8333, 0.6667, 0.377], ["Ga", 0.8333, 0.1667, 0.377], ["N", 0.1667, 0.6667, 0.3633], ["N", 0.3333, 1.0, 0.3633], ["N", 0.1667, 0.1667, 0.3633], ["N", 0.3333, 0.5, 0.3633], ["N", 0.5, 0.8333, 0.3633], ["N", 0.5, 0.3333, 0.3633], ["N", 0.6667, 0.6667, 0.3633], ["N", 0.8333, 1.0, 0.3633], ["N", 0.6667, 0.1667, 0.3633], ["N", 0.8333, 0.5, 0.3633], ["N", 0.0, 0.8333, 0.3633], ["N", 1.0, 0.3333, 0.3633], ["H", 0.3333, 1.0, 0.3416], ["H", 0.1667, 0.1667, 0.3416], ["H", 0.3333, 0.5, 0.3416], ["H", 0.5, 0.8333, 0.3416], ["H", 0.6667, 0.6667, 0.3416], ["H", 0.6667, 0.1667, 0.3416], ["H", 0.8333, 0.5, 0.3416], ["H", 0.0, 0.8333, 0.3416], ["H", 1.0, 0.3333, 0.3416], ["Ga", 0.9994, 0.5045, 0.998], ["Ga", 0.1676, 0.8385, 0.9988], ["Ga", 0.0035, 0.0046, 0.0007], ["Ga", 0.1677, 0.3342, 0.0054], ["Ga", 0.3344, 0.6783, 0.9978], ["Ga", 0.3363, 0.1683, 0.001], ["Ga", 0.5011, 0.5008, 0.0009], ["Ga", 0.6695, 0.831, 0.0002], ["Ga", 0.5005, 0.0032, 0.0014], ["Ga", 0.672, 0.3298, 0.0014], ["Ga", 0.8279, 0.6587, 0.9978], ["Ga", 0.8269, 0.1587, 0.0003], ["N", 0.1654, 0.6694, 0.013], ["N", 0.3335, 0.002, 0.0148], ["N", 0.1684, 0.1688, 0.0153], ["N", 0.3323, 0.5061, 0.0126], ["N", 0.5051, 0.836, 0.0132], ["N", 0.5049, 0.3351, 0.0135], ["N", 0.6682, 0.6659, 0.0142], ["N", 0.8351, 0.9977, 0.0145], ["N", 0.668, 0.164, 0.0157], ["N", 0.8352, 0.5002, 0.0142], ["N", 0.9958, 0.8316, 0.0118], ["N", 0.9972, 0.3322, 0.0115], ["Ga", 0.1664, 0.6673, 0.0545], ["Ga", 0.3331, 0.9998, 0.0557], ["Ga", 0.1667, 0.1657, 0.0566], ["Ga", 0.3345, 0.5029, 0.0554], ["Ga", 0.5011, 0.8338, 0.055], ["Ga", 0.5012, 0.3336, 0.0553], ["Ga", 0.6682, 0.6673, 0.0553], ["Ga", 0.8332, 0.9992, 0.0556], ["Ga", 0.6665, 0.1661, 0.0562], ["Ga", 0.8338, 0.5008, 0.0552], ["Ga", 0.9989, 0.832, 0.0543], ["Ga", 0.9978, 0.3335, 0.0551], ["N", 0.0, 0.5, 0.0691], ["N", 0.1667, 0.8333, 0.0691], ["N", 0.0, 0.0, 0.0691], ["N", 0.1667, 0.3333, 0.0691], ["N", 0.3333, 0.6667, 0.0691], ["N", 0.3333, 0.1667, 0.0691], ["N", 0.5, 0.5, 0.0691], ["N", 0.6667, 0.8333, 0.0691], ["N", 0.5, 0.0, 0.0691], ["N", 0.6667, 0.3333, 0.0691], ["N", 0.8333, 0.6667, 0.0691], ["N", 0.8333, 0.1667, 0.0691], ["Ga", 0.0, 0.5, 0.1108], ["Ga", 0.1667, 0.8333, 0.1108], ["Ga", 0.0, 0.0, 0.1108], ["Ga", 0.1667, 0.3333, 0.1108], ["Ga", 0.3333, 0.6667, 0.1108], ["Ga", 0.3333, 0.1667, 0.1108], ["Ga", 0.5, 0.5, 0.1108], ["Ga", 0.6667, 0.8333, 0.1108], ["Ga", 0.5, 0.0, 0.1108], ["Ga", 0.6667, 0.3333, 0.1108], ["Ga", 0.8333, 0.6667, 0.1108], ["Ga", 0.8333, 0.1667, 0.1108], ["N", 0.1667, 0.6667, 0.1245], ["N", 0.3333, 1.0, 0.1245], ["N", 0.1667, 0.1667, 0.1245], ["N", 0.3333, 0.5, 0.1245], ["N", 0.5, 0.8333, 0.1245], ["N", 0.5, 0.3333, 0.1245], ["N", 0.6667, 0.6667, 0.1245], ["N", 0.8333, 1.0, 0.1245], ["N", 0.6667, 0.1667, 0.1245], ["N", 0.8333, 0.5, 0.1245], ["N", 0.0, 0.8333, 0.1245], ["N", 1.0, 0.3333, 0.1245], ["Ga", 0.1667, 0.6667, 0.1662], ["Ga", 0.3333, 1.0, 0.1662], ["Ga", 0.1667, 0.1667, 0.1662], ["Ga", 0.3333, 0.5, 0.1662], ["Ga", 0.5, 0.8333, 0.1662], ["Ga", 0.5, 0.3333, 0.1662], ["Ga", 0.6667, 0.6667, 0.1662], ["Ga", 0.8333, 1.0, 0.1662], ["Ga", 0.6667, 0.1667, 0.1662], ["Ga", 0.8333, 0.5, 0.1662], ["Ga", 0.0, 0.8333, 0.1662], ["Ga", 1.0, 0.3333, 0.1662], ["N", 0.0, 0.5, 0.1799], ["N", 0.1667, 0.8333, 0.1799], ["N", 0.0, 0.0, 0.1799], ["N", 0.1667, 0.3333, 0.1799], ["N", 0.3333, 0.6667, 0.1799], ["N", 0.3333, 0.1667, 0.1799], ["N", 0.5, 0.5, 0.1799], ["N", 0.6667, 0.8333, 0.1799], ["N", 0.5, 0.0, 0.1799], ["N", 0.6667, 0.3333, 0.1799], ["N", 0.8333, 0.6667, 0.1799], ["N", 0.8333, 0.1667, 0.1799], ["Ga", 0.0, 0.5, 0.2217], ["Ga", 0.1667, 0.8333, 0.2217], ["Ga", 0.0, 0.0, 0.2217], ["Ga", 0.1667, 0.3333, 0.2217], ["Ga", 0.3333, 0.6667, 0.2217], ["Ga", 0.3333, 0.1667, 0.2217], ["Ga", 0.5, 0.5, 0.2217], ["Ga", 0.6667, 0.8333, 0.2217], ["Ga", 0.5, 0.0, 0.2217], ["Ga", 0.6667, 0.3333, 0.2217], ["Ga", 0.8333, 0.6667, 0.2217], ["Ga", 0.8333, 0.1667, 0.2217], ["N", 0.1667, 0.6667, 0.2353], ["N", 0.3333, 1.0, 0.2353], ["N", 0.1667, 0.1667, 0.2353], ["N", 0.3333, 0.5, 0.2353], ["N", 0.5, 0.8333, 0.2353], ["N", 0.5, 0.3333, 0.2353], ["N", 0.6667, 0.6667, 0.2353], ["N", 0.8333, 1.0, 0.2353], ["N", 0.6667, 0.1667, 0.2353], ["N", 0.8333, 0.5, 0.2353], ["N", 0.0, 0.8333, 0.2353], ["N", 1.0, 0.3333, 0.2353], ["H", 0.3333, 1.0, 0.2571], ["H", 0.1667, 0.1667, 0.2571], ["H", 0.3333, 0.5, 0.2571], ["H", 0.5, 0.8333, 0.2571], ["H", 0.6667, 0.6667, 0.2571], ["H", 0.6667, 0.1667, 0.2571], ["H", 0.8333, 0.5, 0.2571], ["H", 0.0, 0.8333, 0.2571], ["H", 1.0, 0.3333, 0.2571], ["Ta", 0.7915, 0.4518, 0.935], ["Ta", 0.5396, 0.6068, 0.7456], ["O", 0.7171, 0.3061, 0.9646], ["Ta", 0.7474, 0.9002, 0.7071], ["O", 0.5035, 0.9148, 0.7908], ["O", 0.9322, 0.5079, 0.9088], ["O", 0.409, 0.9292, 0.7279], ["O", 0.7787, 0.0486, 0.913], ["O", 0.1322, 0.5455, 0.7123], ["O", 0.9691, 0.8463, 0.7804], ["O", 0.8534, 0.3791, 0.6922], ["O", 0.1663, 0.0023, 0.679], ["O", 0.4785, 0.4059, 0.8136], ["O", 0.0341, 0.6894, 0.6834], ["O", 0.6952, 0.0418, 0.7244], ["O", 0.5504, 0.8099, 0.6924], ["Al", 0.0921, 0.5572, 0.9266], ["O", 0.3353, 0.7105, 0.635], ["O", 0.0093, 0.6509, 0.803], ["O", 0.0633, 0.8541, 0.8538], ["Al", 0.2831, 0.4421, 0.902], ["O", 0.8472, 0.9252, 0.8608], ["O", 0.4649, 0.5719, 0.9082], ["O", 0.3479, 0.1727, 0.7844], ["Ta", 0.6533, 0.1079, 0.9342], ["O", 0.2981, 0.3189, 0.6856], ["O", 0.8857, 0.843, 0.6929], ["O", 0.4996, 0.5275, 0.9631], ["O", 0.4713, 0.6227, 0.7876], ["O", 0.3023, 0.0331, 0.9164], ["Ta", 0.0118, 0.3111, 0.7781], ["O", 0.2281, 0.5073, 0.6697], ["Ta", 0.5419, 0.2971, 0.7752], ["O", 0.0328, 0.2451, 0.6885], ["O", 0.6979, 0.8165, 0.9604], ["Al", 0.3009, 0.4136, 0.6535], ["O", 0.2554, 0.2704, 0.9105], ["O", 0.5822, 0.6986, 0.8425], ["O", 0.8502, 0.6586, 0.8757], ["O", 0.9401, 0.3852, 0.753], ["O", 0.9213, 0.6079, 0.7403], ["Al", 0.9727, 0.1416, 0.6562], ["O", 0.0178, 0.9885, 0.9123], ["O", 0.7877, 0.6062, 0.9594], ["O", 0.8325, 0.1371, 0.7836], ["O", 0.6502, 0.4796, 0.9167], ["O", 0.2623, 0.6901, 0.7593], ["O", 0.6987, 0.2651, 0.9135], ["Al", 0.6967, 0.88, 0.8416], ["O", 0.2209, 0.1764, 0.841], ["Ta", 0.9643, 0.6656, 0.8424], ["O", 0.0545, 0.5712, 0.8548], ["O", 0.1401, 0.3299, 0.7459], ["O", 0.4655, 0.1748, 0.6895], ["O", 0.339, 0.7492, 0.9622], ["Ta", 0.9303, 0.8517, 0.8819], ["O", 0.0163, 0.0508, 0.9615], ["O", 0.9966, 0.4917, 0.6388], ["Ta", 0.9046, 0.9698, 0.7798], ["Ta", 0.3502, 0.7263, 0.7242], ["Ta", 0.8744, 0.6372, 0.776], ["O", 0.786, 0.092, 0.9629], ["O", 0.5914, 0.0575, 0.6754], ["Ta", 0.1682, 0.5067, 0.8345], ["O", 0.3783, 0.1785, 0.6399], ["O", 0.7034, 0.666, 0.7739], ["O", 0.7517, 0.8914, 0.8056], ["O", 0.9938, 0.0016, 0.6395], ["O", 0.3151, 0.2028, 0.9642], ["O", 0.5042, 0.9579, 0.915], ["O", 0.4962, 0.4171, 0.7528], ["O", 0.9893, 0.521, 0.9593], ["O", 0.9923, 0.3905, 0.8123], ["O", 0.0673, 0.144, 0.7889], ["Ta", 0.265, 0.2543, 0.808], ["O", 0.1963, 0.7313, 0.9143], ["Ta", 0.6126, 0.6134, 0.9319], ["O", 0.3166, 0.7792, 0.6843], ["O", 0.3719, 0.5529, 0.721], ["Ta", 0.1533, 0.6488, 0.6619], ["Al", 0.3108, 0.1668, 0.6761], ["O", 0.474, 0.9974, 0.6328], ["Ta", 0.6025, 0.6015, 0.8124], ["O", 0.7255, 0.4509, 0.7824], ["Al", 0.5237, 0.1549, 0.654], ["Ta", 0.2099, 0.1156, 0.932], ["Ta", 0.5619, 0.0885, 0.7156], ["Al", 0.8469, 0.3413, 0.6562], ["O", 0.7883, 0.634, 0.8225], ["O", 0.458, 0.4937, 0.637], ["O", 0.1482, 0.2844, 0.6359], ["Ta", 0.6548, 0.0695, 0.8044], ["O", 0.7775, 0.7908, 0.9137], ["O", 0.8686, 0.7141, 0.6383], ["O", 0.6814, 0.3016, 0.6395], ["O", 0.2977, 0.672, 0.8187], ["O", 0.1495, 0.7922, 0.6375], ["O", 0.6624, 0.0179, 0.8415], ["Al", 0.9488, 0.4841, 0.7211], ["Ta", 0.1784, 0.3874, 0.7073], ["O", 0.8623, 0.9636, 0.7422], ["O", 0.5009, 0.0405, 0.9632], ["Ta", 0.8444, 0.9656, 0.9376], ["O", 0.6003, 0.2006, 0.8045], ["O", 0.6703, 0.692, 0.7184], ["Ta", 0.4968, 0.8608, 0.657], ["O", 0.626, 0.8475, 0.6352], ["O", 0.5158, 0.7749, 0.747], ["O", 0.191, 0.8955, 0.9616], ["O", 0.867, 0.2047, 0.6385], ["O", 0.2385, 0.4587, 0.8655], ["Al", 0.3932, 0.7337, 0.7859], ["O", 0.5884, 0.2217, 0.7449], ["Ta", 0.0006, 0.8383, 0.666], ["O", 0.8211, 0.0155, 0.6772], ["O", 0.2104, 0.3986, 0.8039], ["O", 0.1737, 0.4625, 0.9247], ["Ta", 0.3243, 0.8765, 0.9363]]}, "definitions": "The barrier for holes is the channel's valence edge less the insulator's, and that for electrons is the insulator's conduction edge less the channel's. By our own rule, the glass's valence edge passes over one filled level for every 20 anions, which in oxides usually puts it 0.2 to 0.7 eV under the highest, and with nitrogen can put it further. Its conduction edge passes over up to as many empty levels that are spread over fewer than ten atoms.", "run_times": ["r²SCAN and HSE06 on the channel's crystal (4 atoms): 11 s on 16 vCPUs (Intel Xeon).", "melt, quench and vibrations of the glass with PET-MAD, 6 runs (96 atoms): 1,826 to 2,094 s each on 4 vCPUs (AMD EPYC).", "r²SCAN relaxation of the glass in the DFT code, 6 runs (96 atoms): 164 to 780 s each on 16 vCPUs (AMD EPYC).", "levels of the glass in the DFT code, once with HSE06 and twice with dielectric-dependent PBE0, 6 runs (96 atoms): 174 to 640 s each on 16 vCPUs (AMD EPYC, Intel Xeon).", "melt and quench of the insulator on the channel with PET-MAD, 10 runs (286 atoms): 1,157 to 2,018 s each on 16 vCPUs (AMD EPYC).", "r²SCAN relaxation of the stack in the DFT code, 10 runs (376 atoms): 320 to 786 s each on 16 vCPUs (AMD EPYC, Intel Xeon)."]}